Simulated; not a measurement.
{"formula": "C22H10O4", "space_group": "P-1", "property": "refractive index and optical absorption", "method": {"name": "r²SCAN+rVV10 by independent particles, moved to HSE06's gap, without excitons, local fields, phonons or spin–orbit coupling", "program": "dft", "known_error": "In our tests on three crystals of molecules or rare-gas atoms the refractive index was 6 to 9% too high, partly because their relaxed cells are denser than the measured ones."}, "notes": ["Local fields, which are strong in a molecule or a molecular ion, would lower the index most along its bonds, and can halve the birefringence, though they hardly changed a carbonate's.", "The onsets rest on HSE06's gap, which is too narrow in such crystals, and leave out excitons, which lower a real edge and so take back much of that error, or reverse it. In our two tests, that gap lay 0.3 and 0.4 eV above the measured edge of absorption.", "Coordinates of k are in the reciprocal axes of the conventional cell."], "caution": "The crystal's structure or ground state is in some doubt; see the notes after the results.", "structure": {"cell": {"a": 4.65, "b": 7.144, "c": 11.055, "alpha": 100.52, "beta": 92.69, "gamma": 97.47}, "sites": [["C", "2i", 0.0052, 0.2443, 0.0484], ["C", "2i", 0.0353, 0.7732, 0.8222], ["C", "2i", 0.1062, 0.3202, 0.3964], ["C", "2i", 0.1196, 0.8119, 0.5795], ["C", "2i", 0.1503, 0.3404, 0.2753], ["C", "2i", 0.2637, 0.9041, 0.797], ["C", "2i", 0.2624, 0.3752, 0.0244], ["C", "2i", 0.3042, 0.9243, 0.6762], ["C", "2i", 0.3177, 0.3865, 0.9033], ["C", "2i", 0.3931, 0.4813, 0.2523], ["C", "2i", 0.4461, 0.4899, 0.1218], ["H", "2i", 0.1518, 0.8263, 0.4849], ["H", "2i", 0.1752, 0.2989, 0.828], ["H", "2i", 0.2519, 0.4066, 0.4709], ["H", "2i", 0.4084, 0.9884, 0.8727], ["H", "2i", 0.4799, 0.0283, 0.6576], ["O", "2i", 0.1655, 0.8436, 0.0369], ["O", "2i", 0.4525, 0.4117, 0.6636]], "relaxed_in": "r²SCAN+rVV10", "starting_structure": "a measured one from the Crystallography Open Database"}, "values": {"refractive_index_at_long_wavelengths": 1.99, "electronic_permittivity": 3.95, "refractive_index_at_589_nm": 2.13, "refractive_index_at_589_nm_by_polarisation": {"at 35° from b": 1.58, "at 44° from c": 2.33, "at 46° from c": 2.39}, "birefringence_at_long_wavelengths": 0.65, "birefringence_at_589_nm": 0.808, "abbe_number": null, "onset_of_direct_absorption_at_1_per_μm_eV": 2.8, "onset_above_band_gap_eV": 0.13, "onset_of_direct_absorption_at_10_per_μm_eV": 3.1, "direct_absorption_at_589_nm_per_μm": 0, "efficiency_of_an_ideal_solar_cell_0.5_μm_thick_by_direct_absorption_percent": 7.6}, "ground_state": {"method": "r²SCAN+rVV10", "program": "dft", "energy_above_hull_meV_per_atom": 242, "magnetic_order": "none"}, "notes_on_the_results": {"notes": ["Every transition is moved up by 0.77 eV, which makes the least direct gap 2.67 eV, as in HSE06. That is also its band gap.", "The transition across r²SCAN+rVV10's least direct gap, at the zone-boundary point k = (0.5, −0.5, 0), is weak: its Kane energy 2|p|²/m is 0.12 eV, as a mean over polarisations. The first transition at that point whose mean Kane energy is 1 eV or more lies 0.57 eV higher.", "Some polarisation reaches 1 per μm at 2.69 eV, and at 2.93 eV all of them do, a spread of 0.24 eV. The first polarisation lies at 30° from a and the last at 26° from b, 80° apart.", "Up to 10 eV, the mean ε₂, smoothed by 0.1 eV, has peaks of 7.3 at 4.4 eV, 2.9 at 5.9 eV and 1.7 at 8.3 eV.", "The mean index rises by 0.1644 from 656 to 486 nm, for an Abbe number of 6.9, which doesn't count, since the crystal absorbs at or near those wavelengths.", "Sunlight (AM1.5G) offers 4.3 mA/cm² above the band gap of 2.67 eV, of which a film 500 nm thick on a mirror, with no reflection at its front, absorbs 3.5. With only the radiative loss of a perfect absorber with that gap, a film's efficiency would be 7.6%.", "The remaining notes are on the crystal's structure and ground state.", "In our tests on crystals of molecules, so narrow a gap in r²SCAN+rVV10 was typically 25 to 40% narrower than HSE06's, which may itself be too narrow."]}, "run_times": {"this_property": ["HSE06 single point with band energies (36 atoms, 30 k-points, bands at 9 k-points): 16 s on 16 vCPUs (AMD EPYC).", "r²SCAN+rVV10 single point with independent-particle optics (36 atoms, 56 k-points, 148 bands, k·p interpolation between the k-points): 15 s on 16 vCPUs (AMD EPYC).", "r²SCAN+rVV10 single point with independent-particle optics (36 atoms, 56 k-points, 1 k-point for the optics, 47 empty bands): 11 s on 16 vCPUs (AMD EPYC).", "Together these used 11 vCPU-minutes."]}}